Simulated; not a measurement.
{"formula": "Sc3Mn8Al", "space_group": "P1", "property": "magnetic ground state among collinear orders", "method": {"name": "r²SCAN", "program": "dft", "known_error": "On metals of V to Ni other than oxides and halides in our tests, it told rightly whether a magnet has a net moment or is an antiferromagnet in 82 of 96, made strong magnets' net moments 14% too large on average, and gave moments to 13 of 22 that have no magnetic order. Its competing phases and elements may have used any of our builds. Put on one zero, their energies agreed within 0.13 meV per atom in nine of ten, but about one magnetic run in fifty ended in another state."}, "notes": ["The moments are spins alone, and a site's is that within a sphere whose radius is about 0.4 of its atom's shortest bond.", "A label such as Sc3 counts that element's sites, in the structure's order.", "Plain r²SCAN's moments in the antiferromagnetic metals that we tested were about right where the measured ones are large, but 1 to 2 μB too high where those are about 2 μB or less. Plain r²SCAN also gives moments, small or large, to many metals that have no magnetic order.", "r²SCAN's large moments on Mn made several metals' volumes over 5% too large in our tests."], "caution": "Some of these results are doubtful; see the notes after them.", "values": {"magnetic_order": "antiferromagnetic", "kind_of_order_is_decided_in_this_method": true, "net_moment_μB_per_formula_unit": 0.0, "site_moments_μB": {"Sc3": [0.03, -0.03], "Mn8": [3.37, -3.37], "Mn4": [3.47, -3.47], "Mn5": [3.37, -3.37], "Mn2": [3.43, -3.43], "Mn3": [3.42, -3.42], "Mn1": [3.53, -3.53], "Mn7": [3.43, -3.43], "Mn6": [3.43, -3.43]}, "list_of_orders": [{"order": "the ground state's order (spins opposed in 2/3 of the Mn–Mn pairs at 2.56 Å, 2/3 at 2.60 Å and 1/3 at 4.44 Å)", "energy_meV_per_magnetic_atom": -192}, {"order": "spins opposed in all of the Mn–Mn pairs at 2.56 Å, 4/7 at 2.60 Å and 1/3 at 4.44 Å", "energy_meV_per_magnetic_atom": -180}, {"order": "spins opposed in 2/3 of the Mn–Mn pairs at 2.56 Å, 2/3 at 2.60 Å and 2/3 at 4.44 Å", "energy_meV_per_magnetic_atom": -168}, {"order": "spins opposed in all of the Mn–Mn pairs at 2.56 Å, 3/7 at 2.60 Å and none at 4.44 Å", "energy_meV_per_magnetic_atom": -108}, {"order": "parallel spins on Mn with Sc opposed", "energy_meV_per_magnetic_atom": 0}]}, "structure": {"cell": {"a": 5.176, "b": 5.194, "c": 8.944, "alpha": 74.09, "beta": 73.6, "gamma": 60.49}, "sites": [["Sc", "1a", 0, 0, 0], ["Sc", "1a", 0.1202, 0.1228, 0.6215], ["Sc", "1a", 0.62, 0.6224, 0.1334], ["Mn", "1a", 0.0549, 0.5641, 0.8184], ["Mn", "1a", 0.0715, 0.5659, 0.3171], ["Mn", "1a", 0.072, 0.0505, 0.3125], ["Mn", "1a", 0.2999, 0.3133, 0.0648], ["Mn", "1a", 0.5531, 0.0733, 0.3233], ["Mn", "1a", 0.5635, 0.5531, 0.8022], ["Mn", "1a", 0.5742, 0.058, 0.8138], ["Mn", "1a", 0.784, 0.8205, 0.5634], ["Al", "1a", 0.4989, 0.4976, 0.5034]], "relaxed_in": "r²SCAN", "starting_structure": "a calculated one from the Alexandria database"}, "ground_state": {"method": "r²SCAN", "program": "dft", "energy_above_hull_meV_per_atom": 65}, "notes_on_the_results": {"notes": ["By their coarse meshes of k-points, the list's energies can be several meV off.", "The crystal's relaxation began in space group R3m with 12 atoms in the primitive cell, and didn't keep that symmetry.", "Spins are opposed in all of the Mn5–Mn8 pairs at 2.47 Å and in all of the Mn2–Mn3 pairs at 2.51 Å.", "This is the lowest state found from 69 collinear starts. The list's distances and energies, per Mn, are from rougher runs with fewer k-points, on one structure close to the final one. With the two compared states relaxed and with the full k-points, this state lies 196 meV per Mn below the state whose large Mn spins are parallel. The list leaves out further states, from −85 up.", "By our own fit to the orders' energies, the couplings compete. So a non-collinear order, which this search leaves out, may be lower."]}}